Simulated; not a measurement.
{"formula": "Ba2ZnSn", "space_group": "Fm-3m", "property": "band gap", "method": {"name": "HSE06, without phonons or spin–orbit coupling, but for the values that name the coupling", "program": "dft", "known_error": "In our tests on 27 semiconductors to which it gave under 1 eV, HSE06 missed the measured gap by 0.2 eV on average."}, "notes": ["HSE06's band edges were sought on its k-mesh, at points where the ground state's bands lie at or near their edges, and where its own levels pointed to a narrower gap. So a place that symmetry doesn't fix is usually taken from those bands, and is only rough.", "The change that spin–orbit coupling makes to the gap is from HSE06 made self-consistent with it.", "Coordinates of k are in the reciprocal axes of the conventional cell."], "caution": "The crystal's structure or ground state is in some doubt; see the notes after the results.", "values": {"band_gap_eV": 0.11, "gap_type": "indirect", "valence_top_at": "near k = (0.36, 0.36, 0.36)", "conduction_bottom_at": "near k = (0.4, 0, 0)", "least_direct_gap_eV": 0.38, "least_direct_gap_at": "L", "band_gap_with_spin_orbit_eV": 0.12, "least_direct_gap_with_spin_orbit_eV": 0.33}, "structure": {"cell": {"a": 8.376}, "sites": [["Ba", "8c", 0.25, 0.25, 0.25], ["Zn", "4a", 0, 0, 0], ["Sn", "4b", 0.5, 0.5, 0.5]], "relaxed_in": "r²SCAN", "starting_structure": "a calculated one from the Alexandria database"}, "ground_state": {"method": "r²SCAN", "program": "dft", "energy_above_hull_meV_per_atom": 98, "band_gap_eV": 0.0, "band_gap_with_spin_orbit_eV": 0.0, "magnetic_order": "none"}, "notes_on_the_results": {"notes": ["The remaining notes are on the crystal's structure and ground state.", "The ground state's bands, in r²SCAN, touch or overlap only slightly, and that functional can close a real gap."]}, "run_times": {"this_property": ["HSE06 single point with band energies, 4 runs (4 atoms, 5×5×5 k-mesh): from 7 s (bands at 7 k-points) to 11 s (bands at 4 k-points) on 16 vCPUs (AMD EPYC), summing to 36 s.", "HSE06+SOC single point with band energies, 4 runs (4 atoms, 5×5×5 k-mesh): from 61 s to 86 s (both of those: bands at 3 k-points) on 16 vCPUs (AMD EPYC), summing to 4.7 min.", "Together these used 85 vCPU-minutes."]}}